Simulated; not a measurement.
{"formula": "SrLaZnGa", "space_group": "F-43m", "property": "Bader charges", "method": {"name": "r²SCAN, with Bader's analysis of the density", "program": "our DFT code", "known_error": "In our tests on over 100 crystals, our DFT code's and VASP's mean charges of an element differed by 0.01 e in the median, and by about 0.3 e at most, in perchlorates, where our DFT code's match a calculation with all the electrons."}, "notes": ["A Bader charge is not an oxidation state: in a salt it's usually smaller, and in an alloy it also counts how the atoms share the space.", "Our own script averages the atoms' charges, and gives any maximum of the density on a bond between two like atoms of a non-metal or metalloid to those atoms.", "Electrons between the atoms, as in an electride, count as an atom's unless the density has a maximum there."], "values": {"mean_charges_e": {"Sr": 1.27, "La": 1.23, "Zn": -0.97, "Ga": -1.53}, "mean_basin_volumes_Å3": {"Sr": 20.0, "La": 26.8, "Zn": 29.6, "Ga": 34.9}}, "structure": {"cell": {"a": 7.635}, "sites": [["Sr", "4a", 0, 0, 0], ["La", "4b", 0.5, 0.5, 0.5], ["Zn", "4c", 0.25, 0.25, 0.25], ["Ga", "4d", 0.75, 0.75, 0.75]], "relaxed_in": "r²SCAN", "starting_structure": "a calculated one from the Alexandria database"}, "ground_state": {"method": "r²SCAN", "program": "our DFT code", "energy_above_hull_meV_per_atom": 75, "magnetic_order": "none"}, "run_times": {"this_property": ["Our DFT code, r²SCAN single point with Bader charges (4 atoms, 2,000 k-points): 14 s on 4 vCPUs (AMD EPYC)."]}}